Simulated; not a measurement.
{"material": "amorphous Hf₀.₆Mg₀.₄O₁.₆ on 4H-SiC", "family": "amorphous insulators on GaN and silicon carbide", "design": {"channel": "4H-SiC", "host": "Hf", "guest": "Mg", "share": 0.4, "nitrogen": 0}, "what": "one cell of amorphous Hf₀.₆Mg₀.₄O₁.₆", "formula": "Hf24Mg16O64", "method": "Quenched from the melt with the learned potential PET-MAD, which also gave the vibrations, and relaxed with its cell in r²SCAN (our DFT code). The gap with vibrations is from one snapshot, so its difference from the gap at rest is noisy. A gap is at Γ. It passes over one filled level for every 20 anions, and up to as many empty ones that are spread over fewer than ten atoms. The optical permittivity is from r²SCAN in VASP.", "check_against_measurements": {"summary": "Barriers for holes were compared with 18 photoemission values from three groups, mostly of simple oxides on GaN. A change of insulator within one group's values was 0.63 eV off, against 1.03 eV for predicting no change, but among the metal oxides alone it was hardly better than predicting no change. Barriers for electrons failed the same check (1.6 eV off, no better than no change), and oxynitrides, the interface's own dipole and the other properties are unchecked.", "properties": {"barrier for holes": {"bar": "missed, with an error in a change of 0.63 eV, where 0.5 was allowed and predicting no change gives 1.03", "least_change_taken_as_resolved": "0.65 eV"}}, "failed": {"barrier for electrons": "an error in a change of 1.63 eV, against a bar of 0.50 and 1.60 for predicting no change"}}, "known_limit": "Against 12 measured cases on GaN and SiC, ten of this method's conduction edges were within about 0.8 eV, as often high as low. MgO's was about 3 eV too low, and that of an oxide of Al and Ti 1.5 eV too high. So a change in the barrier for electrons between insulators was no better than predicting none.", "caveats": ["By our own rule, a cell is partly crystallised if its cations' strongest Bragg peak is over half a perfect crystal's. Glassy ones have 0.15 to 0.4 of it, and some lie between.", "The hybrid's gaps of these glasses can miss those of real films by about 2 eV either way. Silica's is 9.9 eV against a measured 8.9 (Afanas'ev and Stesmans, 2000), and MgO's barriers on GaN are 2.3 eV for holes and 0.1 for electrons, against a measured 1.2 and 2.8 (Supardan and colleagues, 2019)."], "quench_ps": 15.0, "partly_crystallised": false, "density_g_cm3": 7.446, "optical_permittivity_zz": 3.707, "gap_ev": {"r2scan": 4.624, "hse06": 5.696, "dielectric_dependent_pbe0": 6.638, "dielectric_dependent_pbe0_with_vibrations": 6.282}, "cations": {"Hf": {"anions_around": 6.458, "median_bond_angstrom": 2.098}, "Mg": {"anions_around": 5.188, "median_bond_angstrom": 2.043}}, "largest_force_left_ev_angstrom": 0.043, "structure_from_learned_potential": {"lattice_angstrom": [[10.917, 0.0, 0.0], [0.0, 10.917, 0.0], [0.0, 0.0, 10.917]], "sites_fractional": [["O", 0.4058, 0.6935, 0.1544], ["O", 0.763, 0.6219, 0.2135], ["O", 0.9253, 0.9602, 0.423], ["O", 0.278, 0.9525, 0.7513], ["O", 0.4502, 0.5728, 0.551], ["O", 0.3136, 0.5311, 0.0011], ["Mg", 0.2159, 0.0275, 0.1808], ["Mg", 0.329, 0.9451, 0.9448], ["Hf", 0.8205, 0.9117, 0.5863], ["O", 0.1573, 0.9803, 0.347], ["Hf", 0.4643, 0.1612, 0.0263], ["O", 0.4547, 0.0637, 0.8684], ["O", 0.6702, 0.2147, 0.7725], ["Mg", 0.0617, 0.8224, 0.9698], ["Mg", 0.0946, 0.969, 0.7025], ["O", 0.671, 0.3332, 0.24], ["Hf", 0.3958, 0.6581, 0.4011], ["Mg", 0.2925, 0.9785, 0.4791], ["O", 0.372, 0.7788, 0.8977], ["O", 0.5486, 0.5482, 0.3424], ["Hf", 0.0698, 0.3259, 0.7321], ["Hf", 0.0769, 0.8129, 0.4004], ["Hf", 0.585, 0.4406, 0.4926], ["O", 0.8351, 0.0064, 0.1583], ["O", 0.577, 0.5246, 0.0889], ["O", 0.7225, 0.5183, 0.7658], ["Hf", 0.7891, 0.8966, 0.2984], ["O", 0.6391, 0.7445, 0.9405], ["O", 0.7171, 0.3623, 0.9542], ["O", 0.214, 0.7076, 0.3341], ["Hf", 0.6623, 0.691, 0.7691], ["O", 0.3665, 0.8168, 0.5241], ["O", 0.8969, 0.2781, 0.804], ["O", 0.5364, 0.7992, 0.6876], ["Mg", 0.3021, 0.3182, 0.3302], ["O", 0.1273, 0.1801, 0.133], ["Hf", 0.754, 0.8982, 0.0107], ["O", 0.116, 0.1363, 0.7786], ["O", 0.393, 0.0124, 0.1184], ["Hf", 0.9355, 0.6445, 0.1381], ["O", 0.1268, 0.8459, 0.5718], ["O", 0.6529, 0.8558, 0.1648], ["O", 0.441, 0.0288, 0.3924], ["Mg", 0.5941, 0.6785, 0.2204], ["Hf", 0.3096, 0.145, 0.7434], ["Hf", 0.5889, 0.3887, 0.8157], ["Hf", 0.2454, 0.5998, 0.1711], ["O", 0.4746, 0.3027, 0.4031], ["O", 0.9178, 0.0548, 0.9449], ["O", 0.673, 0.0509, 0.3376], ["Mg", 0.3628, 0.4855, 0.6848], ["O", 0.2565, 0.3319, 0.7136], ["Hf", 0.0597, 0.6762, 0.6737], ["Mg", 0.4984, 0.4153, 0.2283], ["O", 0.0565, 0.8075, 0.7957], ["O", 0.8931, 0.7852, 0.0217], ["O", 0.7558, 0.5018, 0.488], ["O", 0.5145, 0.7861, 0.3472], ["O", 0.1359, 0.2609, 0.3629], ["O", 0.5133, 0.3751, 0.6528], ["O", 0.012, 0.5053, 0.7392], ["O", 0.0997, 0.3277, 0.9246], ["Hf", 0.3478, 0.7865, 0.707], ["Hf", 0.5535, 0.1475, 0.4764], ["O", 0.38, 0.2873, 0.1533], ["O", 0.2792, 0.1722, 0.9418], ["O", 0.8747, 0.2662, 0.0992], ["Mg", 0.8157, 0.2075, 0.6489], ["O", 0.2408, 0.6341, 0.6866], ["Hf", 0.2636, 0.3525, 0.0092], ["Mg", 0.5005, 0.9374, 0.2473], ["O", 0.6632, 0.0037, 0.5863], ["Mg", 0.8297, 0.6372, 0.4053], ["O", 0.159, 0.4296, 0.1495], ["O", 0.4508, 0.3258, 0.9238], ["O", 0.9789, 0.6807, 0.5057], ["O", 0.646, 0.1425, 0.0655], ["Mg", 0.8533, 0.3603, 0.4438], ["O", 0.9763, 0.2815, 0.5669], ["O", 0.9058, 0.2143, 0.3371], ["Hf", 0.0266, 0.3142, 0.217], ["O", 0.8858, 0.5258, 0.0124], ["Mg", 0.5849, 0.0491, 0.7485], ["O", 0.9313, 0.7691, 0.2843], ["O", 0.811, 0.7759, 0.7074], ["O", 0.1083, 0.6949, 0.0946], ["O", 0.9306, 0.0513, 0.6321], ["O", 0.159, 0.964, 0.014], ["Hf", 0.0434, 0.1285, 0.4654], ["Hf", 0.7604, 0.171, 0.2226], ["Mg", 0.5516, 0.8582, 0.5091], ["Hf", 0.0805, 0.1303, 0.9613], ["O", 0.7083, 0.0004, 0.8701], ["Hf", 0.7488, 0.4496, 0.1179], ["O", 0.7359, 0.8025, 0.4533], ["O", 0.3267, 0.4978, 0.3068], ["O", 0.4526, 0.1188, 0.6282], ["O", 0.4937, 0.5647, 0.8137], ["Mg", 0.8687, 0.4577, 0.8504], ["Hf", 0.4639, 0.6431, 0.9809], ["O", 0.7033, 0.2645, 0.5081], ["Hf", 0.7808, 0.1798, 0.9223], ["O", 0.1934, 0.1025, 0.5674], ["O", 0.9292, 0.4696, 0.2612]]}, "structure_after_r2scan": {"lattice_angstrom": [[10.816, 0.241, -0.002], [0.241, 10.599, 0.018], [-0.002, 0.018, 11.088]], "sites_fractional": [["O", 0.4065, 0.7083, 0.153], ["O", 0.7676, 0.6546, 0.2208], ["O", 0.9155, 0.9515, 0.4111], ["O", 0.276, 0.9512, 0.7489], ["O", 0.4409, 0.5788, 0.5519], ["O", 0.3139, 0.5356, 0.0114], ["Mg", 0.2261, 0.0411, 0.1898], ["Mg", 0.319, 0.9563, 0.9455], ["Hf", 0.8399, 0.9061, 0.5769], ["O", 0.1545, 0.9879, 0.3579], ["Hf", 0.4729, 0.1592, 0.0199], ["O", 0.4612, 0.0662, 0.8587], ["O", 0.6716, 0.2112, 0.7668], ["Mg", 0.0393, 0.8571, 0.9785], ["Mg", 0.0871, 0.9762, 0.7164], ["O", 0.6712, 0.3111, 0.2265], ["Hf", 0.3941, 0.6659, 0.4003], ["Mg", 0.3035, 0.0005, 0.4795], ["O", 0.3726, 0.7875, 0.8981], ["O", 0.5506, 0.551, 0.3445], ["Hf", 0.0681, 0.3266, 0.7211], ["Hf", 0.0742, 0.8104, 0.4084], ["Hf", 0.5819, 0.4417, 0.4987], ["O", 0.8445, 0.9746, 0.1626], ["O", 0.5791, 0.5304, 0.0974], ["O", 0.728, 0.5099, 0.7807], ["Hf", 0.7822, 0.8543, 0.2882], ["O", 0.639, 0.7418, 0.9384], ["O", 0.7122, 0.3448, 0.9664], ["O", 0.2216, 0.7198, 0.3332], ["Hf", 0.6795, 0.6907, 0.7721], ["O", 0.3533, 0.8256, 0.5291], ["O", 0.9016, 0.2705, 0.8081], ["O", 0.5462, 0.7911, 0.6856], ["Mg", 0.3121, 0.3019, 0.331], ["O", 0.1559, 0.2163, 0.1268], ["Hf", 0.7412, 0.8936, 0.0099], ["O", 0.1154, 0.142, 0.7886], ["O", 0.3972, 0.0161, 0.1088], ["Hf", 0.9516, 0.6367, 0.1352], ["O", 0.057, 0.8618, 0.5832], ["O", 0.6372, 0.8568, 0.158], ["O", 0.4152, 0.0717, 0.3626], ["Mg", 0.586, 0.682, 0.2193], ["Hf", 0.3108, 0.1432, 0.7389], ["Hf", 0.5874, 0.3888, 0.8199], ["Hf", 0.245, 0.6165, 0.1708], ["O", 0.4801, 0.3111, 0.4046], ["O", 0.9277, 0.0379, 0.9405], ["O", 0.6649, 0.0405, 0.3262], ["Mg", 0.3557, 0.4856, 0.6835], ["O", 0.2538, 0.3328, 0.7022], ["Hf", 0.0449, 0.6827, 0.6867], ["Mg", 0.4973, 0.4132, 0.2341], ["O", 0.0628, 0.8146, 0.8108], ["O", 0.8835, 0.7723, 0.0189], ["O", 0.7524, 0.5011, 0.4994], ["O", 0.515, 0.7991, 0.3548], ["O", 0.1377, 0.2616, 0.363], ["O", 0.5131, 0.3762, 0.6583], ["O", 0.0046, 0.5074, 0.7462], ["O", 0.1005, 0.347, 0.9203], ["Hf", 0.3544, 0.7794, 0.7099], ["Hf", 0.5574, 0.14, 0.4642], ["O", 0.3892, 0.2867, 0.1506], ["O", 0.2812, 0.175, 0.9371], ["O", 0.9035, 0.2378, 0.096], ["Mg", 0.8133, 0.2213, 0.6462], ["O", 0.2343, 0.6404, 0.6915], ["Hf", 0.2597, 0.354, 0.0141], ["Mg", 0.5021, 0.9528, 0.247], ["O", 0.6669, 0.994, 0.5737], ["Mg", 0.8507, 0.6171, 0.4107], ["O", 0.1149, 0.4739, 0.1548], ["O", 0.4462, 0.331, 0.9231], ["O", 0.0061, 0.6548, 0.5034], ["O", 0.6612, 0.1089, 0.0535], ["Mg", 0.8442, 0.3542, 0.4345], ["O", 0.9714, 0.2934, 0.5627], ["O", 0.9086, 0.2037, 0.3351], ["Hf", 0.028, 0.3196, 0.2252], ["O", 0.8815, 0.5126, 0.0246], ["Mg", 0.5888, 0.0413, 0.7351], ["O", 0.9515, 0.7486, 0.2894], ["O", 0.834, 0.758, 0.6997], ["O", 0.1082, 0.7221, 0.0948], ["O", 0.9213, 0.0659, 0.6221], ["O", 0.1553, 0.9851, 0.0295], ["Hf", 0.0393, 0.1213, 0.4661], ["Hf", 0.7767, 0.1462, 0.2164], ["Mg", 0.5745, 0.838, 0.5161], ["Hf", 0.0719, 0.1517, 0.9686], ["O", 0.7177, 0.9826, 0.8515], ["Hf", 0.7443, 0.4456, 0.1235], ["O", 0.749, 0.7851, 0.4576], ["O", 0.3268, 0.4968, 0.2974], ["O", 0.4474, 0.1046, 0.611], ["O", 0.4906, 0.57, 0.8146], ["Mg", 0.8796, 0.4488, 0.8654], ["Hf", 0.4624, 0.6484, 0.9816], ["O", 0.699, 0.2607, 0.504], ["Hf", 0.783, 0.1631, 0.9101], ["O", 0.1866, 0.1077, 0.5757], ["O", 0.8949, 0.4562, 0.275]]}, "run_times": ["r²SCAN and HSE06 on the channel's crystal in our DFT code (8 atoms): 8 s on 16 vCPUs (Intel Xeon).", "melt, quench and vibrations of the glass with PET-MAD, 6 runs (104 atoms): 1,534 to 2,556 s each on 4 vCPUs (AMD EPYC).", "r²SCAN relaxation of the glass in our DFT code, 6 runs (104 atoms): 89 to 651 s each on 16 vCPUs (AMD EPYC, Intel Xeon).", "levels of the glass in our DFT code, once with HSE06 and twice with dielectric-dependent PBE0, 6 runs (104 atoms): 507 to 1,567 s each on 16 vCPUs (AMD EPYC, Intel Xeon).", "melt and quench of the insulator on the channel with PET-MAD, 10 runs (284 atoms): 724 to 2,176 s each on 16 vCPUs (AMD EPYC, Intel Xeon).", "r²SCAN relaxation of the stack in our DFT code, 10 runs (380 atoms): 258 to 568 s each on 16 vCPUs (AMD EPYC, Intel Xeon)."]}